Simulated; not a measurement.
{"material": "amorphous La₀.₇Ta₀.₃O₁.₈ on GaN", "family": "amorphous insulators on GaN and silicon carbide", "design": {"channel": "GaN", "host": "La", "guest": "Ta", "share": 0.3, "nitrogen": 0}, "what": "band alignment of amorphous La₀.₇Ta₀.₃O₁.₈ on GaN(0001)", "method": "The line-up is the mean of 10 stacks in r²SCAN, and the insulator's edges are the median of 6 vibrating cells in dielectric-dependent PBE0. All were quenched with the learned potential PET-MAD. The channel's edges are HSE06's, with spin–orbit coupling. The code is our DFT code, but for the channel's lattice and spin–orbit shift and the permittivity, which are VASP's. The interfaces are abrupt, with no interlayer. A stack has a gap if r²SCAN gives it over 0.3 eV at its one k-point. The others are averaged in, and the barriers are unsound if they are the majority. The optical permittivity is from r²SCAN in VASP.", "check_against_measurements": {"summary": "Barriers for holes were compared with 18 photoemission values from three groups, mostly of simple oxides on GaN. A change of insulator within one group's values was 0.63 eV off, against 1.03 eV for predicting no change, but among the metal oxides alone it was hardly better than predicting no change. Barriers for electrons failed the same check (1.6 eV off, no better than no change), and oxynitrides, the interface's own dipole and the other properties are unchecked.", "properties": {"barrier for holes": {"bar": "missed, with an error in a change of 0.63 eV, where 0.5 was allowed and predicting no change gives 1.03", "least_change_taken_as_resolved": "0.65 eV"}}, "failed": {"barrier for electrons": "an error in a change of 1.63 eV, against a bar of 0.50 and 1.60 for predicting no change"}}, "known_limit": "Against 12 measured cases on GaN and SiC, ten of this method's conduction edges were within about 0.8 eV, as often high as low. MgO's was about 3 eV too low, and that of an oxide of Al and Ti 1.5 eV too high. So a change in the barrier for electrons between insulators was no better than predicting none.", "caveats": ["By our own rule, a cell is partly crystallised if its cations' strongest Bragg peak is over half a perfect crystal's. Glassy ones have 0.15 to 0.4 of it, and some lie between.", "The hybrid's gaps of these glasses can miss those of real films by about 2 eV either way. Silica's is 9.9 eV against a measured 8.9 (Afanas'ev and Stesmans, 2000), and MgO's barriers on GaN are 2.3 eV for holes and 0.1 for electrons, against a measured 1.2 and 2.8 (Supardan and colleagues, 2019)."], "against_photoemission": "This very pair wasn't compared. In the check's La₂O₃ on GaN, the barrier for holes is 0.97 eV below one group's measured value. This design may miss by another amount.", "percent_of_stacks_with_a_gap": 100.0, "channel_gap_ev": 3.154, "values": {"electron_barrier_ev": 2.146, "hole_barrier_ev": 0.37, "insulator_gap_ev": 5.67, "density_g_cm3": 6.672, "optical_permittivity": 4.055}, "standard_errors_of_sampling": {"electron_barrier_ev": 0.113, "hole_barrier_ev": 0.095, "insulator_gap_ev": 0.102, "density_g_cm3": 0.039, "optical_permittivity": 0.033}, "partly_crystallised_but_counted_with_the_rest": {"stacks": "0 of 10", "cells_of_the_glass": "0 of 6"}, "definitions": "The barrier for holes is the channel's valence edge less the insulator's, and that for electrons is the insulator's conduction edge less the channel's. By our own rule, the glass's valence edge passes over one filled level for every 20 anions, which in oxides usually puts it 0.2 to 0.7 eV under the highest, and with nitrogen can put it further. Its conduction edge passes over up to as many empty levels that are spread over fewer than ten atoms.", "run_times": ["r²SCAN and HSE06 on the channel's crystal in our DFT code (4 atoms): 11 s on 16 vCPUs (Intel Xeon).", "melt, quench and vibrations of the glass with PET-MAD, 6 runs (95 atoms): 2,157 to 3,503 s each on 4 vCPUs (AMD EPYC).", "r²SCAN relaxation of the glass in our DFT code, 6 runs (95 atoms): 153 to 1,189 s each on 16 vCPUs (AMD EPYC, Intel Xeon).", "levels of the glass in our DFT code, once with HSE06 and twice with dielectric-dependent PBE0, 6 runs (95 atoms): 379 to 467 s each on 16 vCPUs (AMD EPYC, Intel Xeon).", "melt and quench of the insulator on the channel with PET-MAD, 10 runs (278 atoms): 1,157 to 1,548 s each on 16 vCPUs (AMD EPYC).", "r²SCAN relaxation of the stack in our DFT code, 10 runs (368 atoms): 582 to 1,525 s each on 16 vCPUs (Intel Xeon)."]}